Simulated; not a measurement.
{"formula": "La2Pd3PtSb4", "space_group": "P-4m2", "property": "relaxed structure and formation energy", "method": {"name": "r²SCAN", "program": "our DFT code", "known_error": "On compounds other than oxides and halides in our tests, it missed measured formation enthalpies by 0.06 eV per atom and volumes by 1.6% on average. Its competing phases and elements may have used any of our builds. Put on one zero, their energies agreed within 0.13 meV per atom in nine of ten, but about one magnetic run in fifty ended in another state."}, "notes": ["A learned potential took the relaxation's first steps, and DFT finished it. No distortion of lower symmetry was looked for, except any that an order of spins or orbitals brings, so the crystal may be unstable against one.", "The values with spin–orbit coupling rest on a further run, with no atom moved. All the others leave it out. In our tests on six compounds, our DFT code and VASP differed by 0.01 eV per atom on average in the coupling's effect on the formation energy.", "The hull is built from a list of measured and predicted phases of these elements, in the same method. Most of those were relaxed by a learned potential and then loosely by DFT, which in a few left the potential's cell as it was.", "In our tests the cohesive energies of 22 transition metals missed by 0.4 eV per atom on average, and a compound carries its elements' errors in proportion.", "The states at the Fermi level are averaged over about 0.1 eV.", "A label such as Pd1 counts that element's sites, in the structure's order.", "Our list of phases has no other structure of this formula, so none was compared."], "structure": {"cell": {"a": 4.698, "c": 10.412}, "sites": [["La", "2g", 0, 0.5, 0.2398], ["Pd", "1a", 0, 0, 0], ["Pd", "2g", 0, 0.5, 0.6237], ["Pt", "1b", 0.5, 0.5, 0], ["Sb", "1c", 0.5, 0.5, 0.5], ["Sb", "1d", 0, 0, 0.5], ["Sb", "2g", 0, 0.5, 0.8734]], "relaxed_in": "r²SCAN", "before_relaxation": {"source": "a calculated one from the Alexandria database", "space_group": "P-4m2", "cell": {"a": 4.707, "c": 10.509}, "sites": [["La", "2g", 0, 0.5, 0.2393], ["Pd", "1a", 0, 0, 0], ["Pd", "2g", 0, 0.5, 0.6249], ["Pt", "1b", 0.5, 0.5, 0], ["Sb", "1c", 0.5, 0.5, 0.5], ["Sb", "1d", 0, 0, 0.5], ["Sb", "2g", 0, 0.5, 0.873]]}}, "values": {"formation_energy_eV_per_atom": -0.953, "energy_above_hull_meV_per_atom": 23, "cohesive_energy_eV_per_atom": 4.56, "band_gap_eV": 0.0, "states_at_fermi_level_per_eV_per_atom": 0.35, "unenhanced_sommerfeld_coefficient_mJ_per_K2_per_mol_of_atoms": 0.83, "density_g_per_cm3": 9.24, "volume_Å3_per_atom": 22.98, "magnetic_order": "none", "formation_energy_with_spin_orbit_eV_per_atom": -0.941, "band_gap_with_spin_orbit_eV": 0.0, "states_at_fermi_level_with_spin_orbit_per_eV_per_atom": 0.36, "dimensions_of_bonding": 3, "is_polar": false, "nearest_neighbours_Å": {"Pd–Sb": 2.6, "Pt–Sb": 2.69, "La–Pd": 3.43}, "neighbours": {"La": "6 Pd (2 at 3.43 and 4 at 3.61 Å), 2 Pt at 3.43 Å and 8 Sb (4 at 3.53 and 4 at 3.59 Å) [1 more Sb at 3.81 Å]", "Pd1": "4 Sb at 2.69 Å, 4 Pt at 3.32 Å and 4 La at 3.43 Å", "Pd2": "5 Sb (1 at 2.60 and 4 at 2.68 Å) and 4 La at 3.61 Å", "Pt": "4 Sb at 2.69 Å, 4 Pd at 3.32 Å and 4 La at 3.43 Å", "Sb1 and Sb2": "4 Pd at 2.68 Å, 4 Sb at 3.32 Å and 4 La at 3.59 Å", "Sb3": "3 Pd (1 at 2.60 and 2 at 2.69 Å), 2 Pt at 2.69 Å and 4 La at 3.53 Å [1 more La at 3.81 Å]"}, "lowest_mixture_of_other_formulas": [{"formula": "La3Pd6Sb5", "space_group": "Pmmn", "share_of_atoms": 0.7, "formation_energy_eV_per_atom": -0.994, "structure_is_by_analogy": true}, {"formula": "PtSb2", "space_group": "Pa-3", "share_of_atoms": 0.15, "formation_energy_eV_per_atom": -0.53, "structure_is_from": "the Materials Project"}, {"formula": "LaPtSb", "space_group": "P6_3mc", "share_of_atoms": 0.15, "formation_energy_eV_per_atom": -1.339, "structure_is_by_analogy": true}], "energy_above_that_mixture_meV_per_atom": 23}, "notes_on_the_results": {"notes": ["The formation energy is relative to double hcp La, fcc Pd (ferromagnetic in r²SCAN, unlike the real metal; the moments lower that metal by about 10 meV per Pd atom), fcc Pt and rhombohedral Sb.", "No lower state came from starting with parallel spins."]}, "run_times": {"relaxation_and_ground_state": ["The learned potential PET-MAD, first guess at the structure, which DFT may not use (10 atoms): 11 s on 4 vCPUs (AMD EPYC).", "Our DFT code, r²SCAN single point, 5 runs (10 atoms): from 15 s (144 k-points, light settings) to 28 s (384 k-points) on 4 vCPUs (AMD EPYC), summing to 1.8 min.", "Our DFT code, r²SCAN relaxation (10 atoms, 192 k-points, 5 steps): 13 s on 16 vCPUs (AMD EPYC).", "Our DFT code, r²SCAN single point with band energies (10 atoms, 196 k-points, bands at 121 k-points): 16 s on 16 vCPUs (AMD EPYC).", "Our DFT code, r²SCAN single point with density of states (10 atoms, 72 k-points, 576-point k-mesh for the density of states): 28 s on 4 vCPUs (AMD EPYC).", "Our DFT code, r²SCAN+SOC single point with density of states (10 atoms, 72 k-points, 576-point k-mesh for the density of states): 36 s on 16 vCPUs (AMD EPYC).", "Together these used 27 vCPU-minutes."]}}